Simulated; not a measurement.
{"formula": "Ca2PdPt3Ge4", "space_group": "P-4m2", "property": "orbital make-up of the electronic states", "method": {"name": "r²SCAN, with Löwdin's projections of the states", "program": "our DFT code", "known_error": "In our tests on 61 crystals, our DFT code and VASP agreed within 0.05 eV on a centre and 1 point on a share nine times in ten, but another choice of orbitals often changes a share by 10 to 60% of itself, and typically moves a centre by 0.1 eV, or by 0.3 for an early metal's d and 0.7 for a metal's p."}, "notes": ["Our DFT code projects the states on free atoms' orbitals, made orthogonal by Löwdin's method, and our own script averages over energy, so counts and shares are approximate.", "A shell's centre is the mean energy of the middle 80% of its filled states, over all its element's atoms, and its marks are the means around their 10% and 90% points. Its count includes its share of the bonds, so a formally empty shell has one too.", "Energies are from the Fermi level, and states are counted down to −12 eV, or −17 for Ge 4s and Ge 4p. A shell may have gaps between its marks, so its centre is a mean and needn't be a level. Weight in a distant band can pull a mark far out, and the centre too.", "Densities of states are of both spins, and are converged to about 5%, except beside narrow peaks and in dips. Those at the Fermi level are averaged over about 0.1 eV, so beside a steep edge they take in its tail.", "The rest of the states lies in shells that aren't named, such as most elements' outer s, or in no orbital, as between the atoms. Most metals' empty p shells aren't projected on, so their neighbours' counts and shares take in part of that weight.", "The empty d shell of Ca is projected on for the shares, and not for the counts.", "The d shell of Ca is wide enough to take in part of the neighbours' states, so its weight at the Fermi level can be too high.", "These states are calculated without spin–orbit coupling, which would split Pt 5d."], "structure": {"cell": {"a": 4.313, "c": 10.093}, "sites": [["Ca", "2g", 0, 0.5, 0.2527], ["Pd", "1a", 0, 0, 0], ["Pt", "1b", 0.5, 0.5, 0], ["Pt", "2g", 0, 0.5, 0.6271], ["Ge", "1c", 0.5, 0.5, 0.5], ["Ge", "1d", 0, 0, 0.5], ["Ge", "2g", 0, 0.5, 0.8712]], "relaxed_in": "r²SCAN", "starting_structure": "a calculated one from the Alexandria database"}, "values": {"filled_shells": {"Pd 4d": {"electrons_per_atom": 9.3, "centre_eV": -3.59, "lower_mark_eV": -5.3, "upper_mark_eV": -2.0}, "Pt 5d": {"electrons_per_atom": 9.0, "centre_eV": -4.0, "lower_mark_eV": -5.9, "upper_mark_eV": -2.1}, "Ge 4s": {"electrons_per_atom": 1.5, "centre_eV": -9.14, "lower_mark_eV": -11.2, "upper_mark_eV": -2.5}, "Ge 4p": {"electrons_per_atom": 3.0, "centre_eV": -3.77, "lower_mark_eV": -6.7, "upper_mark_eV": -0.5}}, "states_at_the_fermi_level_per_eV_per_atom": 0.43, "mean_states_per_eV_per_atom_in_ranges_from_the_fermi_level": {"−1.5 to 0 eV": 0.44, "−0.3 to 0 eV": 0.49, "0 to 0.3 eV": 0.39, "0 to 1.5 eV": 0.37}, "shares_at_the_fermi_level_percent": {"Ge 4p": 41, "Pt 5d": 22, "Ca 3d": 16, "Pd 4d": 8, "Ge 4s": 5, "the rest": 9}, "states_at_the_fermi_level_per_eV_per_atom_of_its_element": {"Ca 3d": 0.34, "Pd 4d": 0.33, "Pt 5d": 0.32, "Ge 4s": 0.051, "Ge 4p": 0.43}}, "ground_state": {"method": "r²SCAN", "program": "our DFT code", "energy_above_hull_meV_per_atom": 0, "magnetic_order": "none"}, "notes_on_the_results": {"notes": ["Within 1.5 eV of the Fermi level the density of states, per eV and atom and averaged over about 0.1 eV, is highest (0.57) at −0.65 eV. Within 1.5 eV of the Fermi level it is lowest (0.23) at the upper end of that range."]}, "run_times": {"this_property": ["Our DFT code, r²SCAN single point with density of states, 2 runs (10 atoms, 256 k-points, 1,575-point k-mesh for the density of states): 33 to 40 s each on 16 vCPUs (AMD EPYC).", "Of these, the runs added for the analysis of the shells (methods run: r²SCAN) used 11 vCPU-minutes.", "Of these, the runs added for the analysis of the Fermi level (methods run: r²SCAN) used 8.8 vCPU-minutes.", "A calculation may also rest on runs that weren't added for it."]}}